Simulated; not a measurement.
{"formula": "PrFeSi2", "space_group": "Cmcm", "property": "plasma frequency and Fermi velocity", "method": {"name": "r²SCAN", "program": "Our DFT code and BoltzTraP2 26.3.1", "known_error": "In our tests on 28 metals, its plasma frequencies missed the measured ones by 13% in the median and were mostly too high, most of all in the magnets Fe and FeSn, at 1.7 and 2.6 times the measured."}, "notes": ["BoltzTraP2 interpolated the bands from 8002 irreducible k-points. The sums over the Fermi surface are at 300 K, without spin–orbit coupling, averaged over magnetic domains. The plasma frequency is Drude's, unscreened. All electrons are taken to have one mean free path λ, which isn't calculated. Correlations that make electrons heavier are left out.", "These are the figures of the magnetic order that is given, and can change much with that order.", "The remaining notes are on the crystal's structure and ground state.", "Pr is calculated as trivalent, with its 4f electrons held in the core, so their moment and levels are left out. Its PAW file is pslibrary's, regenerated with an added f projector that was set by agreement with VASP.", "r²SCAN can give a metal moments that are too large, or that the real one lacks, and can choose the wrong order."], "caution": "The crystal's structure or ground state is in some doubt; see the notes after the results.", "values": {"plasma_frequency_eV": 1.9, "rms_fermi_velocity_1e5_m_per_s": 2.58, "resistivity_times_mean_free_path_1e-16_ohm_m2": 38.9, "lowest_plasma_frequency_eV": 1.83, "highest_plasma_frequency_eV": 1.97, "resistivity_times_mean_free_path_along_best_axis_1e-16_ohm_m2": 36.5, "resistivity_times_mean_free_path_along_worst_axis_1e-16_ohm_m2": 40.7}, "structure": {"cell": {"a": 4.156, "b": 17.133, "c": 4.057}, "sites": [["Pr", "4c", 0, 0.1042, 0.25], ["Fe", "4c", 0, 0.7496, 0.25], ["Si", "4c", 0, 0.3172, 0.25], ["Si", "4c", 0, 0.4632, 0.25]], "relaxed_in": "r²SCAN", "starting_structure": "a measured one from the Crystallography Open Database"}, "ground_state": {"method": "r²SCAN", "program": "our DFT code", "energy_above_hull_meV_per_atom": 0, "magnetic_order_without_4f_moments": "antiferromagnetic"}, "notes_on_the_results": {"notes": ["The plasma frequency is 1.97 eV along c, 1.89 along a and 1.83 along b, with a root mean square of 1.90. On their own k-mesh, these sums have 0.37 states per eV and atom at the Fermi level.", "The resistivity times λ is 36.5 × 10⁻¹⁶ Ω m² along c, 39.7 along a and 40.7 along b, with a harmonic mean of 38.9.", "The remaining notes are on the crystal's structure and ground state.", "In its magnetic order, a distortion strains the crystal by up to 0.8%, which is averaged out in the structure that is given."]}, "run_times": {"this_property": ["Our DFT code, r²SCAN single point with band energies, 26 runs (16 atoms, 350 k-points, spin-polarised): from 66 s (bands at 320 k-points) to 1.8 min (bands at 608 k-points) on 16 vCPUs (AMD EPYC), summing to 39 min.", "BoltzTraP2, band interpolation and Boltzmann transport, 4 runs (16 atoms, 14 bands): from 3 s (141 irreducible k-points) to 34 s (3,038 irreducible k-points) on 4 vCPUs (Intel Xeon), summing to 49 s.", "BoltzTraP2, band interpolation and Boltzmann transport (16 atoms, 14 bands, 8,002 irreducible k-points): 2.8 min on 32 vCPUs (AMD EPYC).", "Together these used 12 vCPU-hours."]}}